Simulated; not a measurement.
{"material": "Hf0.5Zr0.5O2 with Ga on 6.25% of the cation sites and compensating vacancies on 1.56% of the O sites, as a (001) film at -3% biaxial strain", "wanted": "its permittivity, stiffness and piezoelectric constants", "series": ["Hf0.5Zr0.5O2 with 2 X on cation sites and 1 anion vacancy, in a cell of 32 formula units, as a (001) film at -3% strain: the element X changes", "Hf0.5Zr0.5O2 with 2 Ga on cation sites and 1 anion vacancy, in a cell of 32 formula units, as a (001) film: the strain changes", "Fluorite oxides with 2 Ga on cation sites and 1 anion vacancy, in a cell of 32 formula units, as a (001) film at -3% strain: the host changes"], "method": "Plane-wave PAW DFT in our DFT code, at 0 K, in a neutral periodic cell of 32 formula units, Hf15Zr15Ga2O63, with a smooth cutoff centred at 570 eV (510 in HSE06). Structures were searched with the learned potential PET-MAD, and relaxed on the forces of r²SCAN+rVV10. The cations are in one fixed quasi-random arrangement. Vacancies and guest anions are on the lowest sites that a search of each stress-free phase found. The search for the tetragonal phase leans against forms in which Hf and Zr lose their eighth bond, so such a form can lie lower. The film is a bulk cell with no surfaces, whose plane is held at this strain from the same composition's stress-free polar phase (positive is tensile). It can stretch and shear out of that plane. The other phases are clamped to that plane, each in the lowest of the orientations that fit it best. One that wasn't found may last in an orientation that fits less well. Values in r²SCAN, PBEsol and LDA are each relaxed again in that functional, on its own lattice. Gaps are between the last filled and the first empty level on four k-points that include Γ, after a search for lower electronic states, and HSE06's are on the r²SCAN+rVV10 structures. Optical permittivities and Born charges are by perturbation theory, on k-points that our DFT code refines. The ions' harmonic response, the stiffness and the Berry phases are by finite differences on the k-point (¼, ¼, ¼).", "definitions": "Permittivities are relative and at fixed strain, stiffnesses are at fixed field, and piezoelectric constants are the proper ones. All are those of one domain, with no part from moving walls, hopping defects or a change of phase. Axes 1, 2 and 3 are x, y and z, which lie along or near each cell's a, b and c. In the polar phase a is the long axis, and c points along the polarisation as counted from the fluorite structure. The tetragonal phase has a cell like the fluorite's, and its fourfold axis is that of its largest shift, which is usually a. d33f is along the normal of the film, with the plane across it clamped. A mean is a third of the trace. Stiffnesses are the slopes of the stress in the strained state, and C13 is that of σ3. The effective polar frequency is that at which one vibration with all the Born charges' strength would give the ions' part of the permittivity. The shifts are means along axis 3, for a field or a strain along it, and linearity is tested only there. Coordinations are Hoppe's effective ones.", "known_errors": ["Mean errors of r²SCAN+rVV10 against measurements at room temperature, with marks that were set beforehand: monoclinic and polar fluorites' static permittivity, 17% on 4 values (mark 25%); bulk yttria-stabilised zirconia's static permittivity, 21% on 4 values (mark 20%) and 44% on 1 change with doping, which misses; doped tetragonal and cubic films' static permittivity, 41% on 6 values (mark 25%), which misses; yttria-stabilised zirconia's optical permittivity, 9% on 1 value (mark 10%).", "For HfO2 and its alloys alone, the sizes were off by these amounts: static permittivity −31 to +145% (8 values).", "For ZrO2 and its alloys alone, the sizes were off by these amounts: static permittivity −11 to +27% (6 values); optical permittivity +9% (1 value).", "Laboratories differ by up to about half on these permittivities. Stiffnesses, piezoelectric constants, strained films and uncompensated vacancies weren't checked against measurements.", "Against denser k-meshes, in one or two doped cells, the semilocal permittivities, stiffnesses and e33 moved by 0.2% at most, and the shears' e by under 2%, but the one k-point splits tetragonal HfO2's two equal principal values by up to 6%.", "In 16 polar cells VASP, along our DFT code's patterns of shifts, differed on average by 2.9% in the ions' part of ε33, 3.7% in e33 and 0.6% in C33.", "In 3 doped hafnias, the standard deviation between two or three quasi-random arrangements was 0 to 2% in the monoclinic phase's mean static permittivity, 1 to 5% in the polar one's, 18 to 39% in the tetragonal one's and 7 to 43% in e33.", "In 5 doped zirconias, the standard deviation between two or three quasi-random arrangements was 0 to 1% in the monoclinic phase's mean static permittivity, 1 to 10% in the polar one's, 2 to 7% in the tetragonal one's and 3 to 32% in e33."], "doubts": ["Some of these results are doubtful; see the notes after them."], "phases": {"polar orthorhombic (Pca2₁)": {"mean_static_permittivity": {"r²SCAN+rVV10": 22.6, "r²SCAN": 23.0, "PBEsol": 24.1, "LDA": 22.8}, "static_permittivity_normal_to_the_film": {"r²SCAN+rVV10": 27.2, "r²SCAN": 27.6, "PBEsol": 29.1, "LDA": 27.2}, "static_permittivity_11_22_33": {"r²SCAN+rVV10": [18.7, 21.8, 27.2], "r²SCAN": [19.1, 22.3, 27.6], "PBEsol": [19.8, 23.5, 29.1], "LDA": [18.8, 22.5, 27.2]}, "mean_optical_permittivity": {"r²SCAN+rVV10": 4.86, "r²SCAN": 4.84, "PBEsol": 5.29, "LDA": 5.3}, "e33_C_per_m2": {"r²SCAN+rVV10": -0.02, "r²SCAN": 0.11, "PBEsol": 0.13, "LDA": -0.23}, "e31_C_per_m2": {"r²SCAN+rVV10": -0.11, "r²SCAN": -0.28, "PBEsol": 0.17, "LDA": 0.16}, "e32_C_per_m2": {"r²SCAN+rVV10": -1.81, "r²SCAN": -1.76, "PBEsol": -1.78, "LDA": -1.63}, "e15_C_per_m2": {"r²SCAN+rVV10": 0.13, "r²SCAN": 0.09, "PBEsol": 0.16, "LDA": 0.18}, "e24_C_per_m2": {"r²SCAN+rVV10": 1.01, "r²SCAN": 1.01, "PBEsol": 1.08, "LDA": 1.1}, "d33f_pm_per_V": {"r²SCAN+rVV10": -0.06, "r²SCAN": 0.26, "PBEsol": 0.31, "LDA": -0.52}, "C11_C22_C33_GPa": {"r²SCAN+rVV10": [445, 411, 442], "r²SCAN": [432, 409, 437], "PBEsol": [422, 394, 424], "LDA": [456, 419, 452]}, "C23_C13_C12_GPa": {"r²SCAN+rVV10": [169, 136, 218], "r²SCAN": [166, 129, 209], "PBEsol": [165, 133, 213], "LDA": [174, 152, 228]}, "C44_C55_C66_GPa": {"r²SCAN+rVV10": [82, 87, 136], "r²SCAN": [80, 83, 132], "PBEsol": [74, 80, 128], "LDA": [79, 87, 137]}, "gap_eV": {"r²SCAN+rVV10": 4.17, "r²SCAN": 4.18, "PBEsol": 3.69, "LDA": 3.71, "HSE06": 5.3}, "lattice_constants_A": {"r²SCAN+rVV10": [5.086, 4.876, 5.16], "r²SCAN": [5.106, 4.887, 5.171], "PBEsol": [5.078, 4.872, 5.156], "LDA": [5.03, 4.836, 5.118]}, "what_explains_them_in_r²SCAN+rVV10": {"angles_deg": [90.2, 90.4, 90.0], "volume_per_cation_site_A3": 31.99, "density_g_per_cm3": 8.423, "by_element": {"Ga": {"coordination": 5.4, "bond_A": 1.966, "bader_charge_e": 2.03, "mean_born_charge_e": 3.53, "shift_against_O_pm_per_MV_per_cm": 0.64, "shift_against_O_pm_per_percent_of_strain": -1.32}, "Hf": {"coordination": 6.8, "bond_A": 2.108, "bader_charge_e": 2.72, "mean_born_charge_e": 5.21, "shift_against_O_pm_per_MV_per_cm": 0.87, "shift_against_O_pm_per_percent_of_strain": -0.26}, "Zr": {"coordination": 6.6, "bond_A": 2.115, "bader_charge_e": 2.68, "mean_born_charge_e": 5.31, "shift_against_O_pm_per_MV_per_cm": 0.97, "shift_against_O_pm_per_percent_of_strain": -0.32}, "O": {"coordination": 3.4, "bond_A": 2.101, "bader_charge_e": -1.35, "mean_born_charge_e": -2.62}}, "mean_stress_in_the_plane_GPa": -14.8, "anions'_mean_polar_shift_A": 0.269, "vacancies'_and_guest_anions'_sites": [{"what": "anion vacancy", "bonded_sites": ["Ga", "Zr", "Zr"], "nearest_dopant_A": 2.1}], "effective_polar_frequency_per_cm": 314, "ions'_part_of_the_permittivity_33": {"linear": 22.4, "between fields of ±1 MV/cm": 22.4}, "with_the_ions_clamped": {"e33_C_per_m2": 0.64, "C33_GPa": 473}, "ions'_part_of_e33_C_per_m2": {"linear": -0.67, "between strains of ±0.5%": -0.67}}}, "tetragonal (P4₂/nmc)": {"orientation": "It has its fourfold axis along the film's normal.", "mean_static_permittivity": {"r²SCAN+rVV10": 42.5, "r²SCAN": 32.3, "PBEsol": 44.4, "LDA": 35.2}, "static_permittivity_normal_to_the_film": {"r²SCAN+rVV10": 17.7, "r²SCAN": 17.9, "PBEsol": 18.9, "LDA": 19.0}, "static_permittivity's_principal_values": {"r²SCAN+rVV10": [17.7, 44.8, 64.9], "r²SCAN": [17.9, 35.6, 43.3], "PBEsol": [18.9, 47.1, 67.1], "LDA": [18.9, 38.7, 48.0]}, "mean_optical_permittivity": {"r²SCAN+rVV10": 4.85, "r²SCAN": 4.78, "PBEsol": 5.29, "LDA": 5.32}, "gap_eV": {"r²SCAN+rVV10": 4.57, "r²SCAN": 4.55, "PBEsol": 4.07, "LDA": 4.09, "HSE06": 5.7}, "lattice_constants_A": {"r²SCAN+rVV10": [5.086, 4.876, 5.236], "r²SCAN": [5.106, 4.887, 5.288], "PBEsol": [5.078, 4.872, 5.22], "LDA": [5.03, 4.836, 5.152]}, "share_of_Hf_and_Zr_with_eight_bonds_of_those_that_vacancies_allow": {"r²SCAN+rVV10": 0.99, "r²SCAN": 0.5, "PBEsol": 0.99, "LDA": 1.0}, "what_explains_them_in_r²SCAN+rVV10": {"angles_deg": [89.3, 90.0, 90.0], "volume_per_cation_site_A3": 32.46, "density_g_per_cm3": 8.302, "by_element": {"Ga": {"coordination": 4.0, "bond_A": 1.872, "bader_charge_e": 2.0, "mean_born_charge_e": 3.3, "shift_against_O_pm_per_MV_per_cm": 0.31}, "Hf": {"coordination": 6.3, "bond_A": 2.108, "bader_charge_e": 2.72, "mean_born_charge_e": 5.24, "shift_against_O_pm_per_MV_per_cm": 0.53}, "Zr": {"coordination": 6.5, "bond_A": 2.133, "bader_charge_e": 2.69, "mean_born_charge_e": 5.37, "shift_against_O_pm_per_MV_per_cm": 0.47}, "O": {"coordination": 3.1, "bond_A": 2.102, "bader_charge_e": -1.35, "mean_born_charge_e": -2.63}}, "mean_stress_in_the_plane_GPa": -8.4, "anions'_mean_tetragonal_shift_along_a_b_c_A": [0.0, 0.03, 0.28], "vacancies'_and_guest_anions'_sites": [{"what": "anion vacancy", "bonded_sites": ["Ga", "Hf", "Hf", "Hf"], "nearest_dopant_A": 2.4}], "effective_polar_frequency_per_cm": 214, "ions'_part_of_the_permittivity_33": {"linear": 13.1, "between fields of ±1 MV/cm": 13.1}}}, "monoclinic (P2₁/c)": {"orientation": "It has its long axis (when stress-free) along the film's normal and its twofold axis in the film's plane.", "mean_static_permittivity": {"r²SCAN+rVV10": 17.6, "r²SCAN": 17.9, "PBEsol": 18.4, "LDA": 17.6}, "static_permittivity_normal_to_the_film": {"r²SCAN+rVV10": 15.5, "r²SCAN": 15.6, "PBEsol": 16.0, "LDA": 15.3}, "static_permittivity's_principal_values": {"r²SCAN+rVV10": [15.0, 18.2, 19.5], "r²SCAN": [15.1, 18.8, 19.9], "PBEsol": [15.6, 19.1, 20.5], "LDA": [15.0, 18.2, 19.6]}, "mean_optical_permittivity": {"r²SCAN+rVV10": 4.72, "r²SCAN": 4.68, "PBEsol": 5.12, "LDA": 5.14}, "gap_eV": {"r²SCAN+rVV10": 4.14, "r²SCAN": 4.19, "PBEsol": 3.63, "LDA": 3.61, "HSE06": 5.3}, "lattice_constants_A": {"r²SCAN+rVV10": [5.086, 4.876, 5.394], "r²SCAN": [5.106, 4.887, 5.421], "PBEsol": [5.078, 4.872, 5.399], "LDA": [5.03, 4.836, 5.35]}, "what_explains_them_in_r²SCAN+rVV10": {"angles_deg": [97.3, 90.2, 90.0], "volume_per_cation_site_A3": 33.17, "density_g_per_cm3": 8.125, "by_element": {"Ga": {"coordination": 5.3, "bond_A": 1.973, "bader_charge_e": 2.01, "mean_born_charge_e": 3.49, "shift_against_O_pm_per_MV_per_cm": 0.71}, "Hf": {"coordination": 6.5, "bond_A": 2.1, "bader_charge_e": 2.71, "mean_born_charge_e": 5.15, "shift_against_O_pm_per_MV_per_cm": 0.4}, "Zr": {"coordination": 6.4, "bond_A": 2.106, "bader_charge_e": 2.67, "mean_born_charge_e": 5.25, "shift_against_O_pm_per_MV_per_cm": 0.43}, "O": {"coordination": 3.3, "bond_A": 2.095, "bader_charge_e": -1.34, "mean_born_charge_e": -2.59}}, "mean_stress_in_the_plane_GPa": -12.9, "vacancies'_and_guest_anions'_sites": [{"what": "anion vacancy", "bonded_sites": ["Ga", "Hf", "Zr"], "nearest_dopant_A": 2.0}], "effective_polar_frequency_per_cm": 364, "ions'_part_of_the_permittivity_33": {"linear": 10.9, "between fields of ±1 MV/cm": 10.9}}}}, "changes": {"from": "Hf0.5Zr0.5O2 with Ga on 6.25% of the cation sites and compensating vacancies on 1.56% of the O sites, as a (001) film at 0% biaxial strain", "the polar phase's static permittivity normal to the film": {"r²SCAN+rVV10": -0.8, "r²SCAN": -1.1, "PBEsol": 0.2, "LDA": -0.9, "methods_agree_on_the_sign": "too close to tell"}, "the polar phase's e33, in C/m²": {"r²SCAN+rVV10": 1.21, "r²SCAN": 1.24, "PBEsol": 1.3, "LDA": 0.99, "methods_agree_on_the_sign": "yes"}, "the polar phase's d33 with its plane clamped, in pm/V": {"r²SCAN+rVV10": 3.05, "r²SCAN": 3.16, "PBEsol": 3.41, "LDA": 2.55, "methods_agree_on_the_sign": "yes"}, "the monoclinic phase's static permittivity normal to the film, with its long axis (when stress-free) along the film's normal and its twofold axis in the film's plane": {"r²SCAN+rVV10": -0.4, "r²SCAN": -0.5, "PBEsol": -0.5, "LDA": -0.4, "methods_agree_on_the_sign": "yes"}}, "r²SCAN+rVV10_structure_of_the_polar_phase": {"cell_A": [[10.172, 0.0, 0.0], [0.0, 9.752, 0.0], [-0.068, -0.044, 10.32]], "fractional_positions": {"Ga": "0.0001 0.9906 0.9921; 0.7776 0.5049 0.7318", "Hf": "0.9827 0.9903 0.4982; 0.0143 0.7661 0.2418; 0.9851 0.4916 0.4982; 0.0065 0.2578 0.7525; 0.7327 0.7596 0.4993; 0.7347 0.2665 0.5114; 0.5188 0.7520 0.7498; 0.5168 0.7533 0.2488; 0.4774 0.4882 0.0039; 0.4839 0.4893 0.5055; 0.5123 0.2628 0.7526; 0.2684 0.9882 0.2512; 0.2344 0.7604 0.0013; 0.2326 0.7606 0.4992; 0.2276 0.2537 0.0004", "Zr": "0.0154 0.7601 0.7498; 0.9800 0.4905 0.9963; 0.0169 0.2554 0.2506; 0.7677 0.9894 0.7530; 0.7551 0.9915 0.2548; 0.7399 0.7546 0.9920; 0.7678 0.4886 0.2537; 0.7312 0.2701 0.9857; 0.4897 0.9867 0.0034; 0.4843 0.9910 0.5039; 0.5204 0.2600 0.2571; 0.2674 0.9882 0.7542; 0.2612 0.4902 0.7512; 0.2649 0.4889 0.2525; 0.2324 0.2591 0.5037", "O": "0.8716 0.8520 0.8681; 0.8806 0.8543 0.6196; 0.8659 0.8505 0.3686; 0.8852 0.8975 0.1112; 0.9353 0.5891 0.8135; 0.8149 0.5882 0.5602; 0.9392 0.5882 0.3135; 0.8167 0.5906 0.0774; 0.8571 0.3679 0.8643; 0.8826 0.3593 0.6246; 0.8701 0.3508 0.3764; 0.8766 0.3400 0.1191; 0.9173 0.1048 0.8598; 0.8212 0.0954 0.5823; 0.9291 0.0878 0.3192; 0.6206 0.8918 0.8741; 0.6311 0.8979 0.6258; 0.6173 0.8950 0.3748; 0.6381 0.8812 0.1260; 0.6865 0.6504 0.8135; 0.5632 0.6652 0.5653; 0.6849 0.6598 0.3199; 0.5641 0.6580 0.0656; 0.6037 0.3854 0.8875; 0.6343 0.4049 0.6395; 0.6211 0.3983 0.3832; 0.6276 0.3945 0.1284; 0.6764 0.1574 0.8201; 0.5651 0.1671 0.5728; 0.6855 0.1609 0.3373; 0.6178 0.1316 0.0917; 0.3728 0.8490 0.8778; 0.3803 0.8496 0.6271; 0.3695 0.8503 0.3752; 0.3858 0.8518 0.1255; 0.4339 0.5835 0.8185; 0.3130 0.5863 0.5648; 0.4362 0.5830 0.3186; 0.3088 0.5856 0.0701; 0.3586 0.3510 0.8764; 0.3797 0.3536 0.6273; 0.3715 0.3495 0.3788; 0.3807 0.3457 0.1261; 0.4329 0.0904 0.8278; 0.3166 0.0876 0.5723; 0.4381 0.0854 0.3186; 0.3270 0.0910 0.0721; 0.1184 0.9013 0.8800; 0.1305 0.8997 0.6242; 0.1173 0.8986 0.3743; 0.1402 0.8924 0.1275; 0.1859 0.6652 0.8200; 0.0658 0.6635 0.5661; 0.1829 0.6654 0.3137; 0.0574 0.6681 0.0617; 0.1115 0.3921 0.8746; 0.1272 0.3964 0.6261; 0.1205 0.3970 0.3757; 0.1278 0.3935 0.1230; 0.1768 0.1588 0.8186; 0.0631 0.1601 0.5728; 0.1851 0.1591 0.3220; 0.0637 0.1483 0.0738"}}, "notes_on_the_results": {"doubts": ["The methods disagree widely on the polar phase's e33, in C/m²: from -0.23 to 0.13.", "In r²SCAN the tetragonal cell has distorted with the cell's own period, and only 50% of the Hf and Zr that could have eight bonds keep them. That can halve its permittivity. The other methods are in a less distorted form."]}, "run_times": ["one phase's search with PET-MAD, and its r²SCAN+rVV10 relaxations in our DFT code, 3 runs (95 atoms): 739 to 1,021 s each on 4 vCPUs (AMD EPYC).", "one phase's search with PET-MAD, and its r²SCAN+rVV10 relaxations in our DFT code, 3 runs (95 atoms): 730 to 1,269 s each on 8 vCPUs (AMD EPYC).", "one phase's r²SCAN+rVV10 relaxations in our DFT code as a clamped film, with starts and steps from PET-MAD, 3 runs (95 atoms): 196 to 486 s each on 8 vCPUs (AMD EPYC).", "r²SCAN+rVV10 relaxations and responses to fields and strains, for 3 phases, in our DFT code (95 atoms): 4,303 s on 16 vCPUs (AMD EPYC).", "the phases relaxed again in r²SCAN, in our DFT code, with steps from PET-MAD (95 atoms): 294 s on 8 vCPUs (AMD EPYC).", "r²SCAN relaxations and responses to fields and strains, for 3 phases, in our DFT code (95 atoms): 2,293 s on 16 vCPUs (AMD EPYC).", "the phases relaxed again in PBEsol, in our DFT code, with steps from PET-MAD (95 atoms): 211 s on 8 vCPUs (AMD EPYC).", "PBEsol relaxations and responses to fields and strains, for 3 phases, in our DFT code (95 atoms): 1,256 s on 16 vCPUs (Intel Xeon).", "the phases relaxed again in LDA, in our DFT code, with steps from PET-MAD (95 atoms): 281 s on 8 vCPUs (AMD EPYC).", "LDA relaxations and responses to fields and strains, for 3 phases, in our DFT code (95 atoms): 1,551 s on 16 vCPUs (AMD EPYC).", "HSE06 single points in our DFT code, with a search for lower electronic states (95 atoms): 30 s on one H200."]}